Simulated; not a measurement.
{"formula": "TaB2", "space_group": "P6/mmm", "property": "relaxed structure and ground state", "method": {"name": "r²SCANh", "program": "dft", "in_general": "The crystal is relaxed with density functional theory in a plane-wave PAW code, using r²SCANh, a hybrid of r²SCAN with a tenth of exact exchange, with spin. DFT starts from a learned potential's guess (PET-MAD or PET-OMat) where that lies near the starting structure, and from the starting structure too where the guess goes far. A few collinear magnetic orders are tried wherever a moment survives, and the relaxation keeps the starting symmetry unless such an order lowers it. All this is at 0 K, for perfectly ordered crystals, without zero-point energy, spin–orbit coupling, a Hubbard U or long-range dispersion forces. Here r²SCAN relaxes each crystal first and searches its magnetic orders. r²SCANh then relaxes it again on a coarser k-mesh, and its energy is corrected to the usual mesh by the change that r²SCAN shows between the two. That leaves an error of about 2 meV per atom in an insulator, and up to 20 in a metal. Where both functionals give a crystal no moments and a gap of over 0.15 eV, and r²SCAN shows that the coarser mesh displaces its structure, that is corrected in the same way."}, "notes": ["r²SCANh began from r²SCAN's result, and ran on a coarser k-mesh. Its energy is corrected to the usual mesh by the change that r²SCAN shows between the two, which in a metal leaves it uncertain by 5 to 20 meV per atom."], "values": {"volume_Å3_per_atom": 9.06, "density_g_per_cm3": 12.37, "formation_energy_eV_per_atom": -0.705, "band_gap_eV": 0.0, "magnetic_order": "none"}, "structure": {"cell": {"a": 3.092, "c": 3.284}, "sites": [["Ta", "1a", 0, 0, 0], ["B", "2d", "1/3", "2/3", 0.5]], "relaxed_in": "r²SCANh", "starting_structure": "a measured one from the Crystallography Open Database", "before_relaxation": {"space_group": "P6/mmm", "cell": {"a": 3.098, "c": 3.24}, "sites": [["Ta", "1a", 0, 0, 0], ["B", "2d", "1/3", "2/3", 0.5]]}}, "measured": ["Measured at an unlisted temperature: a = 3.098 Å and c = 3.240 Å (Rieger et al., Monatshefte für Chemie - Chemical Monthly, 1965; COD 1510838). The relaxed volume is 1.0% larger."], "notes_on_the_results": {"notes": ["Relaxed TaB₂: space group P6/mmm, 3 atoms in the primitive cell, 9.06 Å³ per atom, 12.37 g/cm³", "Neighbours: Ta has 12 B at 2.43 Å and 8 Ta (6 at 3.09 and 2 at 3.28 Å). B has 3 B at 1.79 Å and 6 Ta at 2.43 Å.", "Formation energy: −0.705 eV per atom, from bcc Ta (space group Im-3m) and α-rhombohedral B (space group R-3m).", "Magnetism: no moments. No lower state with moments came from a search in r²SCAN, or from a start with high spins in r²SCANh.", "r²SCAN had relaxed the crystal to 9.11 Å³ per atom.", "Band gap (r²SCANh): none, so it is a metal."]}, "run_times": {"this_calculation": ["r²SCAN single point, 6 runs (3 atoms): from 1 s (1,584 k-points, light settings) to 6 s (448 k-points, spin-polarised) on 4 vCPUs, summing to 17 s.", "r²SCAN relaxation, 2 runs (3 atoms): 10 s (1,584 k-points, 4 steps) and 12 s (8,820 k-points, 5 steps) on 4 vCPUs (AMD EPYC).", "r²SCANh single point, 3 runs (3 atoms, 10×10×10 k-mesh): from 22 s to 39 s (both of those: spin-polarised) on 16 vCPUs (Intel Xeon), summing to 97 s.", "r²SCANh relaxation (3 atoms, 10×10×10 k-mesh, 4 steps): 34 s on 16 vCPUs (Intel Xeon).", "Together these used 38 vCPU-minutes."]}}